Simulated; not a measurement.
{"formula": "Sr4LaMn5O15", "space_group": "C2/m", "property": "band gap and magnetic moments under pressure", "method": {"name": "r²SCAN+U (U = 1.7 eV on Mn), from cells of slightly less and more volume with the shape and atoms relaxed, at 0 K", "program": "dft", "known_error": "In our tests of r²SCAN on nine mostly stiff crystals without moments, the gap's dE/d ln V was on average 1.0 eV from the measured one and its dE/dP 7 meV per GPa, though a soft crystal's error per GPa can be many times that, and those tests say nothing of a magnet's slopes."}, "notes": ["The remaining notes are on the crystal's structure and ground state.", "In our tests on oxides, the gap in r²SCAN with a U missed measured ones by 0.5 eV on average, and was about as often too wide as too narrow.", "r²SCAN+U can choose the wrong magnetic order, or give one to a crystal that really has none."], "caution": "The crystal's structure or ground state is in some doubt; see the notes after the results.", "values": {"gap_slope_with_pressure_meV_per_GPa": -20.5, "gap_slope_with_log_volume_eV": 3.73, "least_direct_gap_slope_with_log_volume_eV": null, "log_moment_slope_with_log_volume": 0.46, "hydrostatic_bulk_modulus_GPa": 181}, "structure": {"cell": {"a": 16.126, "b": 5.431, "c": 6.623, "beta": 105.18}, "sites": [["Sr", "4i", 0.2006, 0, 0.7996], ["Sr", "4i", 0.3996, 0, 0.5979], ["La", "2a", 0, 0, 0], ["Mn", "2c", 0, 0, 0.5], ["Mn", "4i", 0.201, 0, 0.3023], ["Mn", "4i", 0.399, 0, 0.0995], ["O", "2b", 0, 0.5, 0], ["O", "4f", 0.25, 0.25, 0.5], ["O", "4i", 0.0983, 0, 0.3947], ["O", "4i", 0.2998, 0, 0.1975], ["O", "8j", 0.0486, 0.2456, 0.7025], ["O", "8j", 0.1461, 0.249, 0.0954]], "relaxed_in": "r²SCAN+U (U = 1.7 eV on Mn)", "starting_structure": "a calculated one from the Alexandria database"}, "ground_state": {"method": "r²SCAN+U", "program": "dft", "energy_above_hull_meV_per_atom": 13, "band_gap_eV": 0.28, "magnetic_order": "antiferromagnetic"}, "notes_on_the_results": {"notes": ["With 1% less and more volume (steps of 0.01 in ln V), and the shape and atoms relaxed, in the same magnetic order, the pressure changes by +1.86 and −1.77 GPa, which is a bulk modulus of 181 GPa. Each 1% of volume changes a by 0.32%, b by 0.34% and c by 0.33%, and the angles too.", "The r²SCAN+U gap changes by −36 meV when squeezed and by +39 meV when stretched, so dE/d ln V is 3.73 eV and dE/dP is −20.5 meV per GPa.", "The least direct gap is given no slope, since the cell folds the bands of a smaller one.", "The integral of the spin density's size, which is 0.68 μB per atom, changes by −0.46% when squeezed and by +0.47% when stretched, so d ln m/d ln V is 0.46.", "The remaining notes are on the crystal's structure and ground state.", "In its magnetic order, a distortion strains the crystal by up to 1.2% and shifts atoms by up to 0.03 Å, which is averaged out in the structure that is given."]}, "run_times": {"this_property": ["r²SCAN+U relaxation in a fixed cell, 9 runs (50 atoms, 72 k-points, spin-polarised): from 46 s (1 step) to 5.2 min (6 steps) on 16 vCPUs, summing to 19 min.", "r²SCAN+U single point with band energies, 3 runs (50 atoms, 72 k-points, bands at 157 k-points, spin-polarised): 2.8 to 3.3 min each on 16 vCPUs, summing to 9.0 min.", "Together these used 7.3 vCPU-hours."]}}